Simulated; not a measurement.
{"material": "amorphous LuScO₃ on GaN", "family": "amorphous insulators on GaN and silicon carbide", "design": {"channel": "GaN", "host": "Lu", "guest": "Sc", "share": 0.5, "nitrogen": 0}, "what": "band alignment of amorphous LuScO₃ on GaN(0001)", "method": "The line-up is the mean of 10 stacks in r²SCAN, and the insulator's edges are the median of 6 vibrating cells in dielectric-dependent PBE0. All were quenched with the learned potential PET-MAD. The channel's edges are HSE06's, with spin–orbit coupling. The code is our DFT code, but for the channel's lattice and spin–orbit shift and the permittivity, which are VASP's. The interfaces are abrupt, with no interlayer. A stack has a gap if r²SCAN gives it over 0.3 eV at its one k-point. The others are averaged in, and the barriers are unsound if they are the majority. The optical permittivity is from r²SCAN in VASP.", "check_against_measurements": {"summary": "Barriers for holes were compared with 18 photoemission values from three groups, mostly of simple oxides on GaN. A change of insulator within one group's values was 0.63 eV off, against 1.03 eV for predicting no change, but among the metal oxides alone it was hardly better than predicting no change. Barriers for electrons failed the same check (1.6 eV off, no better than no change), and oxynitrides, the interface's own dipole and the other properties are unchecked.", "properties": {"barrier for holes": {"bar": "missed, with an error in a change of 0.63 eV, where 0.5 was allowed and predicting no change gives 1.03", "least_change_taken_as_resolved": "0.65 eV"}}, "failed": {"barrier for electrons": "an error in a change of 1.63 eV, against a bar of 0.50 and 1.60 for predicting no change"}}, "caveats": ["The hybrid's gaps of these glasses can miss those of real films by about 2 eV either way. Silica's is 9.9 eV against a measured 8.9 (Afanas'ev and Stesmans, 2000), and MgO's barriers on GaN are 2.3 eV for holes and 0.1 for electrons, against a measured 1.2 and 2.8 (Supardan and colleagues, 2019)."], "caution": "Some of these results are doubtful; see the notes after them.", "percent_of_stacks_with_a_gap": 100.0, "channel_gap_ev": 3.154, "values": {"electron_barrier_ev": 1.754, "hole_barrier_ev": 0.9, "insulator_gap_ev": 5.808, "density_g_cm3": 6.687, "optical_permittivity": 3.923}, "standard_errors_of_sampling": {"electron_barrier_ev": 0.116, "hole_barrier_ev": 0.122, "insulator_gap_ev": 0.069, "density_g_cm3": 0.057, "optical_permittivity": 0.025}, "definitions": "The barrier for holes is the channel's valence edge less the insulator's, and that for electrons is the insulator's conduction edge less the channel's. By our own rule, the glass's valence edge passes over one filled level for every 20 anions, which in oxides usually puts it 0.2 to 0.7 eV under the highest, and with nitrogen can put it further. Its conduction edge passes over up to as many empty levels that are spread over fewer than ten atoms.", "notes_on_the_results": {"known_limit": "Against 12 measured cases on GaN and SiC, ten of this method's conduction edges were within about 0.8 eV, as often high as low. MgO's was about 3 eV too low, and that of an oxide of Al and Ti 1.5 eV too high. So a change in the barrier for electrons between insulators was no better than predicting none. "}, "run_times": ["r²SCAN and HSE06 on the channel's crystal in our DFT code (4 atoms): 11 s on 16 vCPUs (Intel Xeon).", "melt, quench and vibrations of the glass with PET-MAD, 6 runs (105 atoms): 1,645 to 2,265 s each on 4 vCPUs (AMD EPYC).", "r²SCAN relaxation of the glass in our DFT code, 6 runs (105 atoms): 235 to 772 s each on 16 vCPUs (AMD EPYC, Intel Xeon).", "levels of the glass in our DFT code, once with HSE06 and twice with dielectric-dependent PBE0, 6 runs (105 atoms): 438 to 767 s each on 16 vCPUs (AMD EPYC, Intel Xeon).", "melt and quench of the insulator on the channel with PET-MAD, 10 runs (287 atoms): 771 to 1,441 s each on 16 vCPUs (AMD EPYC, Intel Xeon).", "r²SCAN relaxation of the stack in our DFT code, 10 runs (377 atoms): 451 to 711 s each on 16 vCPUs (AMD EPYC, Intel Xeon)."]}